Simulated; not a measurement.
{"formula": "MgAl2O4", "space_group": "Imma", "property": "elastic stiffness", "method": {"name": "r²SCAN, from the stresses under strains of about 1% with the atoms relaxed, at 0 K", "program": "dft", "known_error": "In our tests of r²SCAN on semiconductors and insulators without moments, the bulk modulus was typically 6% from the measured one (167 crystals), and the shear modulus 4%, mostly too high (57)."}, "notes": ["The constants are the independent ones, in Voigt's notation, with x along a and y in the plane of a and b.", "The first three moduli are a polycrystal's, as Hill's means of Reuss's and Voigt's bounds, and they give the sound speeds and the Debye temperature. The hydrostatic bulk modulus is a single crystal's, in the limit of zero pressure. The minimum conductivity is Cahill's estimate of what vibrations alone would carry in the same solid fully disordered, at high temperature, and isn't the crystal's.", "An elastically stable crystal can still have unstable vibrations.", "The remaining notes are on the crystal's structure and ground state.", "The gap in r²SCAN is typically 20 to 30% too narrow, by our tests."], "structure": {"cell": {"a": 5.65, "b": 5.715, "c": 8.04}, "sites": [["Mg", "4c", 0.25, 0.25, 0.25], ["Al", "4a", 0, 0, 0], ["Al", "4e", 0, 0.25, 0.6345], ["O", "8h", 0, 0.0008, 0.2346], ["O", "8i", 0.2354, 0.25, 0.9966]], "relaxed_in": "r²SCAN", "starting_structure": "a calculated one from the Materials Project"}, "values": {"bulk_modulus_GPa": 211, "shear_modulus_GPa": 131, "young_modulus_GPa": 325, "poisson_ratio": 0.24, "elastically_stable": true, "elastic_constants_GPa": {"C11": 396, "C12": 75.7, "C13": 153, "C22": 409, "C23": 145, "C33": 346, "C44": 170, "C55": 160, "C66": 91.1}, "density_g_per_cm3": 3.64, "hydrostatic_bulk_modulus_GPa": 211, "bulk_modulus_bounds_GPa": [211, 211], "shear_modulus_bounds_GPa": [126, 136], "universal_anisotropy_index": 0.4, "bulk_over_shear_modulus": 1.61, "young_moduli_along_x_y_z_GPa": [328, 348, 253], "linear_compressibilities_along_x_y_z_per_TPa": [1.64, 1.61, 1.48], "longitudinal_sound_speed_km_per_s": 10.3, "transverse_sound_speed_km_per_s": 6.0, "mean_sound_speed_km_per_s": 6.65, "debye_temperature_K": 943, "minimum_lattice_thermal_conductivity_W_per_m_K": 2.8}, "measured": ["Measured on MgAl2O4 (spinel, Fd-3m): Debye temperature 850 K (single crystal).", "Measured on MgAl2O4 (spinel, Fd-3m): Debye temperature 863 K (single crystal, 298 K, from elastic constants, Hill average from single-crystal elastic constants, ultrasonic pulse).", "Measured on MgAl2O4 (Fd-3m): Debye temperature 862 K (300 K, from elastic constants).", "Measured on MgAl2O4 (spinel, Fd-3m): Poisson's ratio 0.26 (ceramic, Raytran spinel).", "Measured on MgAl2O4 (cubic, Fd-3m): Poisson's ratio 0.268 (polycrystal, 293 K).", "Measured on MgAl2O4 (spinel, Fd-3m): Young's modulus 275 GPa (polycrystal, 293 K).", "Measured on MgAl2O4 (spinel, Fd-3m): Young's modulus 237.9 GPa (ceramic, about 5% porosity, sintered).", "Measured on MgAl2O4 (spinel, Fd-3m): Young's modulus 280 GPa (ceramic).", "Measured on MgAl2O4 (spinel, Fd-3m): bulk modulus 202 GPa.", "Measured on MgAl2O4 (cubic, Fd-3m): bulk modulus 197.9 GPa.", "Measured on MgAl2O4 (spinel, Fd-3m): density 3.58 g/cm³.", "Measured on MgAl2O4 (spinel, Fd-3m): density 3.6 g/cm³ (298 K).", "Measured on MgAl2O4 (spinel, Fd-3m): density 3.58 g/cm³ (transparent ceramic).", "Measured on MgAl2O4 (spinel, Fd-3m): longitudinal speed of sound 9.93 km/s (isotropic polycrystalline average).", "Measured on MgAl2O4 (spinel, Fd-3m): longitudinal speed of sound 9730 m/s, or 9.73 km/s (polycrystal).", "Measured on MgAl2O4 (spinel, Fd-3m): shear modulus 108.5 GPa (298 K, isotropic average).", "Measured on MgAl2O4 (Fd-3m): shear modulus 107.8 GPa (293 K, resonant sphere technique).", "Measured on MgAl2O4 (spinel, Fd-3m): shear modulus 110 GPa (298 K).", "Measured on MgAl2O4 (spinel, Fd-3m): transverse speed of sound 5.471 km/s (single crystal, 298 K, Hill average from single-crystal elastic constants, ultrasonic pulse).", "Measured on MgAl2O4 (spinel, Fd-3m): transverse speed of sound 5.494 km/s (single crystal, 298 K, Hill average from single-crystal elastic constants).", "Measured on MgAl2O4 (spinel, Fd-3m): transverse speed of sound 5.522 km/s (single crystal, 298 K, natural spinel disordered by heat treatment, isotropic average from single-crystal elastic constants, resonant ultrasound)."], "ground_state": {"method": "r²SCAN", "program": "dft", "energy_above_hull_meV_per_atom": 39, "magnetic_order": "none"}, "notes_on_the_results": {"notes": ["The remaining notes are on the crystal's structure and ground state.", "The crystal lies 39 meV per atom above another structure of this formula, a measured one (COD 9005807) in space group Fd-3m."]}, "run_times": {"this_property": ["r²SCAN relaxation in a fixed cell for the elastic constants, 6 runs (14 atoms, 5×5×5 k-mesh, 4 steps): 6 to 10 s each on 16 vCPUs (AMD EPYC), summing to 50 s."]}}